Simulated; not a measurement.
{"formula": "La2OSeF2", "space_group": "R-3m", "property": "point defect", "of": {"defect": "Cl on O's site"}, "method": {"name": "HSE06 supercell at one k-point, with the atoms held where r²SCAN left them after a search in PBEsol, and corrected for its size", "program": "VASP 6.6.1, with our DFT code for the band gap and the permittivities, and pydefect 0.10.1 for the correction", "known_error": "Twenty donors' levels were 0.13 eV from measured ones on average, but the eight deeper than 0.1 eV were 0.3 off and the worst 1.2."}, "notes": ["Charges from +1 to −1 were calculated, in a supercell of 84 atoms whose images lie 11.0 Å apart. There, at one mean-value k-point, away from Γ, VASP relaxed ten defect structures with PBEsol, and then, with r²SCAN, the best at each charge that the defect held. A relaxation stops, often at its first step in the second functional, once it is predicted to gain under 4 meV more in the first or 8 meV in the second, and that gain is counted. One that runs out of steps may have up to 50 meV left. The size correction (after Kumagai and Oba) uses a static permittivity of 15.7 to 15.9 by axis.", "Only the nearest neighbours are listed, so longer bonds may be left out.", "The remaining notes are on the crystal's structure and ground state.", "The gap in r²SCAN is typically 20 to 30% too narrow, by our tests."], "caution": "Some of these results are doubtful; see the notes after them.", "values": {"host_band_gap_eV": 3.76, "stable_charges": null, "transition_levels": null}, "structure": {"cell": {"a": 4.154, "c": 44.643}, "sites": [["La", "6c", 0, 0, 0.1332], ["La", "6c", 0, 0, 0.2934], ["O", "6c", 0, 0, 0.1862], ["Se", "6c", 0, 0, 0.4207], ["F", "6c", 0, 0, 0.0358], ["F", "6c", 0, 0, 0.348]], "relaxed_in": "r²SCAN", "starting_structure": "a calculated one from the Open Quantum Materials Database"}, "ground_state": {"method": "r²SCAN", "program": "our DFT code", "energy_above_hull_meV_per_atom": 16, "magnetic_order": "none"}, "notes_on_the_results": {"notes": ["VASP then ran HSE06 on two of the defect's structures and on the perfect cell, with the atoms held. Those are the states that were stable in r²SCAN or might become so, and the hybrid hasn't tested any other charge. The valence-band top is the perfect cell's highest level, moved by r²SCAN's step from its k-point to the true top, and the gap of 3.8 eV is HSE06's by our DFT code.", "A charge of −1 isn't counted, since its last carriers are probably the band's own, which only so small a cell holds near the defect.", "As the Fermi level rises through the gap, the defect's charge seems to go from +1 to −1. (+1/−1) isn't settled: at a charge of 0, the search for a trapped electron found only one that has at most a quarter of its orbital on any one atom, and whose depth this method can't give. Such a carrier can still be a small polaron that one atom shares with its neighbours. By r²SCAN or r²SCAN+rVV10, with the self-interaction taken out, most that we examined had over two thirds of their orbital on seven atoms. Whatever that state's energy, the charges +1 and −1 cross 3.30 eV above the valence-band top and 0.46 eV below the conduction-band bottom, so the donor level is at least that deep. The charge of −1 may not be stable at all, since the state at a charge of 0 may lie lower.", "Counting from the valence-band top, the study from r²SCAN's energies, in the same gap, has (+1/−1) unsettled at 3.56 eV. Not all of that study's levels are settled.", "At a charge of +1, it has 4 La at 2.76 Å and 3 O at 3.05 Å, where O had 4 La at 2.37 to 2.48 Å and 3 O at 2.97 Å. At a charge of −1, it has 4 La at 2.75 to 2.80 Å and 3 O at 3.01 to 3.11 Å, where O had 4 La at 2.37 to 2.48 Å and 3 O at 2.97 Å.", "Much of the conduction-band bottom lies on La, whose 4f levels r²SCAN misplaces, so the defect's levels are less sure than usual. At a charge of −1 the extra electrons spread widely from each of the search's usual starting structures that settled in PBEsol, whose conduction band lies too low. A DX centre isn't ruled out.", "HSE06 often makes so wide a gap too narrow, by a few tenths of an eV or, in the widest, by over 2 eV, so levels may lie further from one edge or both than is given, and one just inside the true gap may be missed.", "The remaining notes are on the crystal's structure and ground state.", "The crystal lies 16 meV per atom above another structure of this formula, one from OQMD in space group P6_3/m."]}, "run_times": {"this_property": ["Our DFT code, r²SCAN single point (12 atoms, 49 k-points): 5 s on 4 vCPUs (AMD EPYC).", "Our DFT code, HSE06 single point with band energies (12 atoms, 25 k-points, bands at 3 k-points): 45 s on 16 vCPUs (AMD EPYC).", "Our DFT code, r²SCAN single point with band energies (12 atoms, 100 k-points, bands at 4 k-points): 11 s on 4 vCPUs (AMD EPYC).", "Our DFT code, r²SCAN DFPT Γ-point phonons, permittivity and Born charges with their ground state (12 atoms, 49 k-points, further k-points of its own for the field's response): 29 s on 16 vCPUs (AMD EPYC).", "pydefect, finite-size charge corrections, 18 runs: 2 to 4 s each on 4 vCPUs, summing to 42 s.", "Its runs, timed or not, include those on the perfect crystal, and the semilocal search for the defect's structures."]}}